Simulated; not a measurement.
{"material": "amorphous Bi₂₅Ga₁₅Te₆₀ oxide", "family": "optical oxide films and glasses", "design": {"base": "Te", "second": "Ga", "second_percent": 15, "third": "Bi", "third_percent": 25, "fourth": null, "fourth_percent": 0}, "nominal_atomic_percent": {"Bi": 8.93, "Ga": 5.36, "O": 64.29, "Te": 21.43}, "method": "One cell of this glass, which learned potentials quenched from the melt and DFT then relaxed. One cell's values scatter about the glass's. Springs kept the hot anions from pairing. So fast a quench leaves more disorder than a real glass has, and the composition may really crystallise or unmix. VASP then calculated the cells in r²SCAN+rVV10 at one k-point, without spin. A cell counts as relaxed if no force is over 0.15 eV/Å. A learned potential proposes how the ions follow a strain or a field, and directions in which it slides are pinned. That can leave one cell's modulus a fifth too high. The moduli are Voigt's averages, an upper bound. Neighbours are counted within 1.32 times the cation's usual distance to its three nearest anions, and their means are over the cations. The mean bond length averages each kind of bond's median. The formation energy is from the elements' crystals and molecules, whose runs had their own cutoff and k-meshes, with no correction. The electrons' responses are plain r²SCAN's. ε∞ and the Born charges are from our DFT code, by perturbation theory on a 3×3×3 mesh, and the ions' part of κ from its r²SCAN+rVV10 forces at one k-point. For the charges and the ions' part, our DFT code first relaxed each cell's atoms and volume again, in r²SCAN+rVV10. ε∞, the other values and any relaxed structure shown are of the cells as VASP had relaxed them. The spectrum is VASP's, of independent electrons on a 2×2×2 mesh, with the empty bands raised by HSE06's shift. Tauc's line is fitted where α is 30,000 to 200,000 per cm, and no gap is given where it ends well below the cells' lowest transitions. The index is at 633 nm, from our DFT code's ε∞, with that spectrum's dispersion.", "check_against_measurements": {"summary": "Against measurements on dense films and bulk glasses of oxides and oxynitrides, this method's mean error, and its root-mean-square error in a change, were: density 1% low and 5% (45 cases); Young's modulus 18% low and 21% (29 cases); index 1% high and 3% (34 cases); dielectric constant κ 3% low and 37% (76 cases); Tauc gap 13% low and 23% (31 cases, and 1 with no value). Over amorphous materials of all sorts, they were 1% high and 2% for 50 bond lengths, and 1% high and 13% for 53 coordination numbers. No formation energy or thermal conductivity was compared. Those cases had ε∞, the Born charges and the forces from VASP, so the index and κ with our DFT code's haven't been compared with measurements.", "properties": {"density": {"bar": "met", "least_change_taken_as_resolved": "12%"}, "Young's modulus": {"bar": "missed, with an error in a change of 21% (23% among films), against a bar of 11% and 64% for predicting no change", "least_change_taken_as_resolved": "26%"}, "refractive index": {"bar": "missed, with an error in a change of 4.1% among films, against a bar of 3.5% and 19% for predicting no change", "least_change_taken_as_resolved": "7%"}, "dielectric constant κ": {"bar": "missed, with an error in a change of 37% (45% among films), against a bar of 15% and 90% for predicting no change", "least_change_taken_as_resolved": "57%"}, "Tauc gap": {"bar": "missed, with an error in a change of 23%, against a bar of 9% and 39% for predicting no change", "least_change_taken_as_resolved": "26%"}, "mean bond length": {"bar": "missed, with an error in a change of 2.7% among films, against a bar of 2% and 22% for predicting no change", "least_change_taken_as_resolved": "4%"}, "mean coordination number": {"bar": "missed, with an error in a change of 13% (15% among films), against a bar of 10% and 69% for predicting no change", "least_change_taken_as_resolved": "17%"}}}, "atoms_in_the_cell": {"Bi": 9, "Ga": 5, "O": 63, "Te": 21}, "density_g_per_cm3": 5.846, "youngs_modulus_gpa": null, "mean_coordination": 4.486, "mean_bond_length_angstrom": 2.071, "formation_energy_ev_per_atom": -1.259, "static_dielectric_constant": 17.491, "refractive_index": 2.096, "tauc_gap_ev": 3.559, "bulk_modulus_gpa": null, "shear_modulus_gpa": null, "electronic_dielectric_constant": 4.149, "hse06_gap_between_levels_at_gamma_ev": 3.473, "failures": [], "structure_from_the_learned_potential": {"cubic_cell_side_angstrom": 11.794, "positions_angstrom": {"Bi": [[11.777, 7.888, 4.046], [1.089, 4.139, 2.361], [11.516, 7.585, 8.495], [8.388, 8.68, 4.165], [0.048, 7.345, 0.32], [6.215, 11.47, 2.471], [6.423, 5.106, 3.466], [3.901, 1.117, 8.345], [0.587, 11.474, 9.29]], "Ga": [[1.387, 2.796, 7.247], [7.446, 7.426, 7.697], [8.277, 0.949, 4.245], [5.381, 7.738, 5.172], [10.483, 10.541, 6.529]], "O": [[7.467, 0.899, 5.937], [10.119, 9.188, 5.318], [3.862, 6.05, 10.638], [6.983, 8.062, 6.051], [5.183, 0.251, 4.431], [0.773, 1.947, 2.123], [4.751, 9.454, 4.888], [8.265, 11.044, 1.264], [2.554, 0.752, 0.125], [2.93, 11.272, 9.436], [1.741, 8.764, 8.342], [8.173, 8.351, 10.796], [6.459, 9.946, 9.331], [1.689, 1.261, 8.159], [6.078, 10.198, 11.742], [0.519, 2.44, 10.432], [6.734, 0.644, 8.52], [5.964, 7.113, 3.56], [3.684, 8.069, 0.943], [7.826, 3.145, 7.51], [11.591, 3.083, 6.4], [6.735, 4.807, 5.53], [4.037, 11.411, 6.793], [3.881, 7.022, 5.941], [9.025, 8.195, 8.272], [8.774, 10.845, 7.447], [3.559, 1.482, 2.293], [1.793, 6.033, 0.799], [1.339, 10.155, 11.192], [8.599, 5.484, 0.502], [7.457, 10.614, 4.064], [10.757, 8.595, 10.357], [1.876, 6.369, 3.906], [3.13, 2.587, 6.486], [11.347, 3.917, 0.646], [6.137, 7.396, 8.951], [9.278, 2.502, 4.719], [9.879, 0.179, 3.475], [2.849, 3.66, 0.765], [5.05, 0.584, 10.556], [8.314, 5.81, 7.642], [11.085, 4.126, 3.679], [1.576, 4.207, 8.438], [10.61, 0.616, 10.371], [3.354, 10.471, 2.197], [1.368, 6.987, 10.05], [0.676, 10.721, 6.515], [10.913, 6.195, 2.045], [7.197, 1.452, 2.873], [10.775, 5.842, 10.399], [3.245, 2.802, 10.208], [1.166, 8.469, 2.062], [9.455, 3.208, 10.548], [0.791, 7.856, 6.166], [8.618, 5.768, 3.528], [2.029, 3.406, 4.321], [10.42, 0.612, 6.158], [4.24, 4.833, 4.214], [3.826, 8.79, 10.09], [10.047, 9.21, 2.534], [1.545, 9.468, 4.265], [10.941, 9.799, 8.252], [2.255, 0.75, 4.368]], "Te": [[6.267, 8.417, 10.641], [8.437, 4.449, 6.339], [3.173, 10.518, 11.175], [2.929, 8.76, 2.82], [5.631, 10.894, 5.85], [9.034, 5.149, 10.521], [8.419, 0.994, 7.591], [11.099, 1.979, 4.905], [10.013, 10.982, 1.851], [3.656, 6.178, 0.717], [1.976, 9.397, 6.31], [3.518, 2.238, 4.612], [10.735, 2.169, 11.603], [1.89, 0.436, 2.424], [3.89, 2.151, 0.291], [6.737, 11.565, 10.432], [9.302, 9.581, 9.534], [3.009, 7.388, 9.156], [1.684, 3.991, 10.329], [2.847, 5.519, 5.29], [9.715, 4.71, 2.345]]}}, "structure_relaxed_by_dft": {"cubic_cell_side_angstrom": 11.89, "positions_angstrom": {"Bi": [[11.869, 7.965, 4.052], [1.126, 4.163, 2.354], [11.676, 7.683, 8.522], [8.45, 8.744, 4.265], [0.033, 7.307, 0.257], [6.275, 11.542, 2.542], [6.49, 5.25, 3.418], [3.948, 1.116, 8.417], [0.591, 11.571, 9.31]], "Ga": [[1.459, 2.801, 7.27], [7.41, 7.523, 7.793], [8.361, 0.982, 4.308], [5.418, 7.867, 5.171], [10.57, 10.628, 6.611]], "O": [[7.562, 0.856, 5.994], [10.208, 9.281, 5.395], [3.874, 6.188, 10.724], [6.992, 8.167, 6.124], [5.225, 0.275, 4.514], [0.835, 1.949, 2.182], [4.769, 9.585, 4.915], [8.316, 11.095, 1.359], [2.585, 0.752, 0.153], [2.935, 11.384, 9.524], [1.753, 8.839, 8.411], [8.178, 8.401, 10.851], [6.513, 10.062, 9.44], [1.745, 1.268, 8.198], [6.113, 10.317, 11.838], [0.583, 2.439, 10.491], [6.816, 0.652, 8.603], [6.149, 7.296, 3.583], [3.644, 8.112, 0.97], [7.659, 3.15, 7.506], [11.746, 3.094, 6.435], [6.679, 4.83, 5.485], [4.065, 11.486, 6.865], [3.898, 7.132, 5.891], [9.037, 8.251, 8.33], [8.899, 10.995, 7.564], [3.617, 1.466, 2.308], [1.826, 6.05, 0.795], [1.308, 10.298, 11.24], [8.698, 5.447, 0.482], [7.477, 10.662, 4.136], [10.795, 8.569, 10.43], [1.831, 6.436, 3.958], [3.204, 2.578, 6.498], [11.561, 3.892, 0.611], [6.087, 7.556, 9.05], [9.405, 2.507, 4.81], [9.932, 0.136, 3.556], [2.879, 3.641, 0.765], [5.077, 0.567, 10.6], [8.076, 5.81, 7.728], [11.198, 4.157, 3.697], [1.656, 4.184, 8.514], [10.78, 0.625, 10.468], [3.346, 10.519, 2.195], [1.391, 7.061, 10.108], [0.679, 10.793, 6.603], [11.016, 6.216, 2.048], [7.255, 1.453, 2.941], [10.934, 5.845, 10.568], [3.292, 2.775, 10.306], [1.154, 8.521, 2.104], [9.65, 3.218, 10.639], [0.782, 7.964, 6.227], [8.731, 5.793, 3.582], [2.169, 3.468, 4.321], [10.567, 0.62, 6.242], [4.263, 5.105, 3.997], [3.81, 8.903, 10.19], [10.101, 9.293, 2.619], [1.547, 9.548, 4.319], [11.011, 9.826, 8.345], [2.339, 0.796, 4.409]], "Te": [[6.279, 8.537, 10.743], [8.313, 4.488, 6.423], [3.144, 10.621, 11.248], [2.913, 8.824, 2.823], [5.642, 10.982, 5.908], [9.196, 5.136, 10.626], [8.458, 1.015, 7.654], [11.205, 1.958, 4.997], [10.066, 11.051, 1.929], [3.678, 6.238, 0.702], [1.972, 9.48, 6.336], [3.6, 2.256, 4.639], [10.92, 2.172, 11.688], [1.948, 0.458, 2.477], [3.911, 2.138, 0.295], [6.773, 11.667, 10.53], [9.37, 9.583, 9.622], [3.039, 7.485, 9.238], [1.743, 3.966, 10.394], [2.935, 5.597, 5.23], [9.842, 4.749, 2.425]]}}, "notes_on_the_results": {"why_null": "Values of youngs_modulus_gpa, bulk_modulus_gpa and shear_modulus_gpa that aren't known to be sound are left out."}, "run_times": ["r²SCAN response to a field in our DFT code, 8 runs (98 atoms): 33 to 41 s each on one H100.", "r²SCAN+rVV10 relaxation in our DFT code, 4 runs (98 atoms): 63 to 464 s each on 8 vCPUs (AMD EPYC, Intel Xeon).", "r²SCAN+rVV10 force constants in our DFT code, along moves proposed by the learned potential PET-MAD-S 1.6, 4 runs (98 atoms): 195 to 571 s each on 8 vCPUs (AMD EPYC, Intel Xeon)."]}